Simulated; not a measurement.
{"material": "amorphous Sc₀.₈Ti₀.₂O₁.₆ on GaN", "family": "amorphous insulators on GaN and silicon carbide", "design": {"channel": "GaN", "host": "Sc", "guest": "Ti", "share": 0.2, "nitrogen": 0}, "what": "one periodic stack of amorphous Sc₀.₈Ti₀.₂O₁.₆ and GaN(0001), with two interfaces", "formula": "Ga120Sc36Ti9H18N120O81", "method": "Quenched from the melt with the learned potential PET-MAD, and partly relaxed in r²SCAN with the channel's inner planes held. The barriers use this stack's line-up, HSE06 edges for the channel, and dielectric-dependent PBE0 edges for the vibrating glass. The channel is two mirrored halves, whose backs are capped with hydrogen and face each other across a gap.", "check_against_measurements": {"summary": "Barriers for holes were compared with 18 photoemission values from three groups, mostly of simple oxides on GaN. A change of insulator within one group's values was 0.63 eV off, against 1.03 eV for predicting no change, but among the metal oxides alone it was hardly better than predicting no change. Barriers for electrons failed the same check (1.6 eV off, no better than no change), and oxynitrides, the interface's own dipole and the other properties are unchecked.", "properties": {"barrier for holes": {"bar": "missed, with an error in a change of 0.63 eV, where 0.5 was allowed and predicting no change gives 1.03", "least_change_taken_as_resolved": "0.65 eV"}}, "failed": {"barrier for electrons": "an error in a change of 1.63 eV, against a bar of 0.50 and 1.60 for predicting no change"}}, "known_limit": "Against 12 measured cases on GaN and SiC, ten of this method's conduction edges were within about 0.8 eV, as often high as low. MgO's was about 3 eV too low, and that of an oxide of Al and Ti 1.5 eV too high. So a change in the barrier for electrons between insulators was no better than predicting none.", "caveats": ["By our own rule, a cell is partly crystallised if its cations' strongest Bragg peak is over half a perfect crystal's. Glassy ones have 0.15 to 0.4 of it, and some lie between.", "The hybrid's gaps of these glasses can miss those of real films by about 2 eV either way. Silica's is 9.9 eV against a measured 8.9 (Afanas'ev and Stesmans, 2000), and MgO's barriers on GaN are 2.3 eV for holes and 0.1 for electrons, against a measured 1.2 and 2.8 (Supardan and colleagues, 2019)."], "quench_ps": 13.8, "partly_crystallised": false, "strongest_bragg_peak_of_the_cations": 0.281, "barriers_ev": {"electrons": 1.71, "holes": 0.673}, "r2scan_gap_at_one_k_point_ev": 2.287, "largest_force_left_ev_angstrom": 0.084, "structure_from_learned_potential": {"lattice_angstrom": [[9.567, 5.524, 0.0], [-9.567, 5.524, 0.0], [0.0, 0.0, 46.919]], "sites_fractional": [["Ga", 0.0006, 0.5008, 0.598], ["Ga", 0.1669, 0.8339, 0.5969], ["Ga", 0.9976, 0.9975, 0.5966], ["Ga", 0.1657, 0.337, 0.5966], ["Ga", 0.3331, 0.6676, 0.5972], ["Ga", 0.3361, 0.1671, 0.597], ["Ga", 0.5001, 0.5006, 0.598], ["Ga", 0.6659, 0.8325, 0.5976], ["Ga", 0.5001, 0.0011, 0.5982], ["Ga", 0.666, 0.3338, 0.5993], ["Ga", 0.8326, 0.6675, 0.599], ["Ga", 0.8336, 0.1685, 0.5976], ["N", 0.1663, 0.6671, 0.5839], ["N", 0.3337, 0.9998, 0.5839], ["N", 0.1666, 0.1675, 0.5846], ["N", 0.3346, 0.5014, 0.5839], ["N", 0.5005, 0.8348, 0.5842], ["N", 0.5008, 0.3351, 0.5843], ["N", 0.6661, 0.6664, 0.5843], ["N", 0.8319, 0.0004, 0.5842], ["N", 0.6664, 0.1675, 0.5845], ["N", 0.833, 0.5007, 0.5854], ["N", 0.9994, 0.8321, 0.584], ["N", 0.9987, 0.3344, 0.5837], ["Ga", 0.1665, 0.6665, 0.5425], ["Ga", 0.3336, 0.9999, 0.5424], ["Ga", 0.1668, 0.1668, 0.5426], ["Ga", 0.334, 0.5004, 0.5424], ["Ga", 0.5002, 0.8338, 0.5427], ["Ga", 0.5007, 0.3339, 0.5427], ["Ga", 0.6667, 0.6666, 0.5427], ["Ga", 0.8329, 0.0001, 0.5425], ["Ga", 0.6665, 0.167, 0.5429], ["Ga", 0.8331, 0.5, 0.5433], ["Ga", 0.9996, 0.8327, 0.5425], ["Ga", 0.9996, 0.3335, 0.5424], ["N", 0.0, 0.5, 0.529], ["N", 0.1667, 0.8333, 0.529], ["N", 0.0, 0.0, 0.529], ["N", 0.1667, 0.3333, 0.529], ["N", 0.3333, 0.6667, 0.529], ["N", 0.3333, 0.1667, 0.529], ["N", 0.5, 0.5, 0.529], ["N", 0.6667, 0.8333, 0.529], ["N", 0.5, 0.0, 0.529], ["N", 0.6667, 0.3333, 0.529], ["N", 0.8333, 0.6667, 0.529], ["N", 0.8333, 0.1667, 0.529], ["Ga", 0.0, 0.5, 0.4873], ["Ga", 0.1667, 0.8333, 0.4873], ["Ga", 0.0, 0.0, 0.4873], ["Ga", 0.1667, 0.3333, 0.4873], ["Ga", 0.3333, 0.6667, 0.4873], ["Ga", 0.3333, 0.1667, 0.4873], ["Ga", 0.5, 0.5, 0.4873], ["Ga", 0.6667, 0.8333, 0.4873], ["Ga", 0.5, 0.0, 0.4873], ["Ga", 0.6667, 0.3333, 0.4873], ["Ga", 0.8333, 0.6667, 0.4873], ["Ga", 0.8333, 0.1667, 0.4873], ["N", 0.1667, 0.6667, 0.4736], ["N", 0.3333, 1.0, 0.4736], ["N", 0.1667, 0.1667, 0.4736], ["N", 0.3333, 0.5, 0.4736], ["N", 0.5, 0.8333, 0.4736], ["N", 0.5, 0.3333, 0.4736], ["N", 0.6667, 0.6667, 0.4736], ["N", 0.8333, 1.0, 0.4736], ["N", 0.6667, 0.1667, 0.4736], ["N", 0.8333, 0.5, 0.4736], ["N", 0.0, 0.8333, 0.4736], ["N", 1.0, 0.3333, 0.4736], ["Ga", 0.1667, 0.6667, 0.4319], ["Ga", 0.3333, 1.0, 0.4319], ["Ga", 0.1667, 0.1667, 0.4319], ["Ga", 0.3333, 0.5, 0.4319], ["Ga", 0.5, 0.8333, 0.4319], ["Ga", 0.5, 0.3333, 0.4319], ["Ga", 0.6667, 0.6667, 0.4319], ["Ga", 0.8333, 1.0, 0.4319], ["Ga", 0.6667, 0.1667, 0.4319], ["Ga", 0.8333, 0.5, 0.4319], ["Ga", 0.0, 0.8333, 0.4319], ["Ga", 1.0, 0.3333, 0.4319], ["N", 0.0, 0.5, 0.4183], ["N", 0.1667, 0.8333, 0.4183], ["N", 0.0, 0.0, 0.4183], ["N", 0.1667, 0.3333, 0.4183], ["N", 0.3333, 0.6667, 0.4183], ["N", 0.3333, 0.1667, 0.4183], ["N", 0.5, 0.5, 0.4183], ["N", 0.6667, 0.8333, 0.4183], ["N", 0.5, 0.0, 0.4183], ["N", 0.6667, 0.3333, 0.4183], ["N", 0.8333, 0.6667, 0.4183], ["N", 0.8333, 0.1667, 0.4183], ["Ga", 0.0, 0.5, 0.3766], ["Ga", 0.1667, 0.8333, 0.3766], ["Ga", 0.0, 0.0, 0.3766], ["Ga", 0.1667, 0.3333, 0.3766], ["Ga", 0.3333, 0.6667, 0.3766], ["Ga", 0.3333, 0.1667, 0.3766], ["Ga", 0.5, 0.5, 0.3766], ["Ga", 0.6667, 0.8333, 0.3766], ["Ga", 0.5, 0.0, 0.3766], ["Ga", 0.6667, 0.3333, 0.3766], ["Ga", 0.8333, 0.6667, 0.3766], ["Ga", 0.8333, 0.1667, 0.3766], ["N", 0.1667, 0.6667, 0.3629], ["N", 0.3333, 1.0, 0.3629], ["N", 0.1667, 0.1667, 0.3629], ["N", 0.3333, 0.5, 0.3629], ["N", 0.5, 0.8333, 0.3629], ["N", 0.5, 0.3333, 0.3629], ["N", 0.6667, 0.6667, 0.3629], ["N", 0.8333, 1.0, 0.3629], ["N", 0.6667, 0.1667, 0.3629], ["N", 0.8333, 0.5, 0.3629], ["N", 0.0, 0.8333, 0.3629], ["N", 1.0, 0.3333, 0.3629], ["H", 0.3333, 1.0, 0.3412], ["H", 0.1667, 0.1667, 0.3412], ["H", 0.3333, 0.5, 0.3412], ["H", 0.5, 0.8333, 0.3412], ["H", 0.6667, 0.6667, 0.3412], ["H", 0.6667, 0.1667, 0.3412], ["H", 0.8333, 0.5, 0.3412], ["H", 0.0, 0.8333, 0.3412], ["H", 1.0, 0.3333, 0.3412], ["Ga", 0.0019, 0.5005, 0.9986], ["Ga", 0.1666, 0.8309, 0.9988], ["Ga", 0.9999, 0.9997, 0.0011], ["Ga", 0.1684, 0.3344, 0.0011], ["Ga", 0.3371, 0.6702, 0.9986], ["Ga", 0.3357, 0.1682, 0.0008], ["Ga", 0.501, 0.5017, 0.9997], ["Ga", 0.6683, 0.8355, 0.0007], ["Ga", 0.504, 0.0044, 0.9984], ["Ga", 0.6661, 0.335, 0.001], ["Ga", 0.8343, 0.6664, 0.0012], ["Ga", 0.8337, 0.1701, 0.0003], ["N", 0.1688, 0.6658, 0.0129], ["N", 0.3337, 0.9991, 0.0121], ["N", 0.1678, 0.1667, 0.0137], ["N", 0.3348, 0.5023, 0.0133], ["N", 0.5019, 0.8371, 0.0134], ["N", 0.4995, 0.3352, 0.0143], ["N", 0.6675, 0.6674, 0.0135], ["N", 0.8347, 0.0036, 0.0137], ["N", 0.6673, 0.1689, 0.014], ["N", 0.8355, 0.5002, 0.0134], ["N", 0.0018, 0.8337, 0.0139], ["N", 0.002, 0.3356, 0.0137], ["Ga", 0.1671, 0.6663, 0.0547], ["Ga", 0.3335, 0.9994, 0.0547], ["Ga", 0.167, 0.1668, 0.0555], ["Ga", 0.3339, 0.5009, 0.0551], ["Ga", 0.4999, 0.8339, 0.055], ["Ga", 0.5, 0.3338, 0.0556], ["Ga", 0.6666, 0.6666, 0.0554], ["Ga", 0.8335, 0.0008, 0.0554], ["Ga", 0.6664, 0.1665, 0.0554], ["Ga", 0.8341, 0.4998, 0.0553], ["Ga", 0.0008, 0.8334, 0.0555], ["Ga", 0.0001, 0.334, 0.0553], ["N", 0.0, 0.5, 0.069], ["N", 0.1667, 0.8333, 0.069], ["N", 0.0, 0.0, 0.069], ["N", 0.1667, 0.3333, 0.069], ["N", 0.3333, 0.6667, 0.069], ["N", 0.3333, 0.1667, 0.069], ["N", 0.5, 0.5, 0.069], ["N", 0.6667, 0.8333, 0.069], ["N", 0.5, 0.0, 0.069], ["N", 0.6667, 0.3333, 0.069], ["N", 0.8333, 0.6667, 0.069], ["N", 0.8333, 0.1667, 0.069], ["Ga", 0.0, 0.5, 0.1107], ["Ga", 0.1667, 0.8333, 0.1107], ["Ga", 0.0, 0.0, 0.1107], ["Ga", 0.1667, 0.3333, 0.1107], ["Ga", 0.3333, 0.6667, 0.1107], ["Ga", 0.3333, 0.1667, 0.1107], ["Ga", 0.5, 0.5, 0.1107], ["Ga", 0.6667, 0.8333, 0.1107], ["Ga", 0.5, 0.0, 0.1107], ["Ga", 0.6667, 0.3333, 0.1107], ["Ga", 0.8333, 0.6667, 0.1107], ["Ga", 0.8333, 0.1667, 0.1107], ["N", 0.1667, 0.6667, 0.1244], ["N", 0.3333, 1.0, 0.1244], ["N", 0.1667, 0.1667, 0.1244], ["N", 0.3333, 0.5, 0.1244], ["N", 0.5, 0.8333, 0.1244], ["N", 0.5, 0.3333, 0.1244], ["N", 0.6667, 0.6667, 0.1244], ["N", 0.8333, 1.0, 0.1244], ["N", 0.6667, 0.1667, 0.1244], ["N", 0.8333, 0.5, 0.1244], ["N", 0.0, 0.8333, 0.1244], ["N", 1.0, 0.3333, 0.1244], ["Ga", 0.1667, 0.6667, 0.1661], ["Ga", 0.3333, 1.0, 0.1661], ["Ga", 0.1667, 0.1667, 0.1661], ["Ga", 0.3333, 0.5, 0.1661], ["Ga", 0.5, 0.8333, 0.1661], ["Ga", 0.5, 0.3333, 0.1661], ["Ga", 0.6667, 0.6667, 0.1661], ["Ga", 0.8333, 1.0, 0.1661], ["Ga", 0.6667, 0.1667, 0.1661], ["Ga", 0.8333, 0.5, 0.1661], ["Ga", 0.0, 0.8333, 0.1661], ["Ga", 1.0, 0.3333, 0.1661], ["N", 0.0, 0.5, 0.1797], ["N", 0.1667, 0.8333, 0.1797], ["N", 0.0, 0.0, 0.1797], ["N", 0.1667, 0.3333, 0.1797], ["N", 0.3333, 0.6667, 0.1797], ["N", 0.3333, 0.1667, 0.1797], ["N", 0.5, 0.5, 0.1797], ["N", 0.6667, 0.8333, 0.1797], ["N", 0.5, 0.0, 0.1797], ["N", 0.6667, 0.3333, 0.1797], ["N", 0.8333, 0.6667, 0.1797], ["N", 0.8333, 0.1667, 0.1797], ["Ga", 0.0, 0.5, 0.2214], ["Ga", 0.1667, 0.8333, 0.2214], ["Ga", 0.0, 0.0, 0.2214], ["Ga", 0.1667, 0.3333, 0.2214], ["Ga", 0.3333, 0.6667, 0.2214], ["Ga", 0.3333, 0.1667, 0.2214], ["Ga", 0.5, 0.5, 0.2214], ["Ga", 0.6667, 0.8333, 0.2214], ["Ga", 0.5, 0.0, 0.2214], ["Ga", 0.6667, 0.3333, 0.2214], ["Ga", 0.8333, 0.6667, 0.2214], ["Ga", 0.8333, 0.1667, 0.2214], ["N", 0.1667, 0.6667, 0.2351], ["N", 0.3333, 1.0, 0.2351], ["N", 0.1667, 0.1667, 0.2351], ["N", 0.3333, 0.5, 0.2351], ["N", 0.5, 0.8333, 0.2351], ["N", 0.5, 0.3333, 0.2351], ["N", 0.6667, 0.6667, 0.2351], ["N", 0.8333, 1.0, 0.2351], ["N", 0.6667, 0.1667, 0.2351], ["N", 0.8333, 0.5, 0.2351], ["N", 0.0, 0.8333, 0.2351], ["N", 1.0, 0.3333, 0.2351], ["H", 0.3333, 1.0, 0.2568], ["H", 0.1667, 0.1667, 0.2568], ["H", 0.3333, 0.5, 0.2568], ["H", 0.5, 0.8333, 0.2568], ["H", 0.6667, 0.6667, 0.2568], ["H", 0.6667, 0.1667, 0.2568], ["H", 0.8333, 0.5, 0.2568], ["H", 0.0, 0.8333, 0.2568], ["H", 1.0, 0.3333, 0.2568], ["O", 0.1656, 0.3431, 0.6362], ["O", 0.1592, 0.0127, 0.682], ["O", 0.2181, 0.2822, 0.7468], ["O", 0.6729, 0.1439, 0.7545], ["O", 0.0141, 0.1844, 0.9169], ["Sc", 0.6656, 0.1737, 0.6632], ["O", 0.3175, 0.3245, 0.6805], ["O", 0.1742, 0.5275, 0.6838], ["O", 0.1447, 0.7948, 0.96], ["O", 0.5537, 0.2693, 0.9118], ["O", 0.9066, 0.7442, 0.7368], ["Sc", 0.8224, 0.3374, 0.7733], ["O", 0.1629, 0.8291, 0.637], ["O", 0.6619, 0.9095, 0.7407], ["Sc", 0.2981, 0.6768, 0.7135], ["O", 0.6717, 0.9994, 0.6821], ["Sc", 0.7891, 0.8353, 0.7291], ["Sc", 0.6873, 0.2426, 0.8387], ["Sc", 0.6718, 0.192, 0.9348], ["O", 0.9995, 0.9941, 0.9614], ["Sc", 0.3305, 0.0015, 0.6649], ["O", 0.6507, 0.5007, 0.688], ["O", 0.6642, 0.0266, 0.9124], ["O", 0.3713, 0.6824, 0.9599], ["O", 0.1535, 0.0045, 0.7458], ["O", 0.9873, 0.0976, 0.863], ["O", 0.4275, 0.8685, 0.7796], ["O", 0.9803, 0.9731, 0.8045], ["Sc", 0.1362, 0.1184, 0.7811], ["Ti", 0.6811, 0.5037, 0.7283], ["O", 0.6243, 0.6297, 0.7397], ["O", 0.0909, 0.2608, 0.7994], ["Ti", 0.8305, 0.0951, 0.8924], ["Sc", 0.5018, 0.331, 0.6648], ["O", 0.8069, 0.8996, 0.8988], ["O", 0.8465, 0.6726, 0.9612], ["Sc", 0.0068, 0.9324, 0.8811], ["O", 0.1349, 0.4013, 0.8573], ["O", 0.4735, 0.667, 0.6849], ["Sc", 0.3472, 0.4654, 0.8288], ["O", 0.2684, 0.5777, 0.8108], ["O", 0.6485, 0.3191, 0.638], ["O", 0.8717, 0.2905, 0.8159], ["Sc", 0.058, 0.4653, 0.8232], ["Ti", 0.6118, 0.9723, 0.7722], ["O", 0.4941, 0.4889, 0.9599], ["O", 0.51, 0.5555, 0.8544], ["O", 0.0139, 0.1705, 0.6806], ["O", 0.3344, 0.1612, 0.6366], ["Ti", 0.007, 0.3332, 0.9412], ["Sc", 0.6364, 0.6989, 0.8814], ["Sc", 0.6665, 0.6613, 0.6629], ["Sc", 0.1559, 0.1436, 0.9387], ["Sc", 0.9922, 0.8277, 0.6636], ["O", 0.8223, 0.8324, 0.6846], ["Sc", 0.1259, 0.1301, 0.7165], ["O", 0.3374, 0.1841, 0.9604], ["O", 0.4996, 0.6946, 0.91], ["O", 0.6841, 0.8414, 0.9612], ["Sc", 0.4863, 0.2848, 0.7826], ["O", 0.687, 0.5643, 0.8966], ["O", 0.195, 0.7455, 0.7374], ["Sc", 0.8335, 0.0044, 0.6609], ["O", 0.6372, 0.3256, 0.9621], ["O", 0.6639, 0.832, 0.6376], ["O", 0.8424, 0.2077, 0.9612], ["Sc", 0.5012, 0.8358, 0.661], ["O", 0.8276, 0.2761, 0.6895], ["O", 0.4936, 0.1617, 0.6825], ["O", 0.788, 0.4596, 0.7475], ["Sc", 0.842, 0.8385, 0.9396], ["Sc", 0.0335, 0.4659, 0.8858], ["Sc", 0.4247, 0.484, 0.752], ["O", 0.7678, 0.1218, 0.859], ["O", 0.1625, 0.4659, 0.9151], ["Sc", 0.3018, 0.1058, 0.8417], ["O", 0.9402, 0.2892, 0.7452], ["Ti", 0.8442, 0.5828, 0.875], ["O", 0.9993, 0.4966, 0.9582], ["O", 0.5098, 0.3604, 0.7418], ["O", 0.2968, 0.5707, 0.7486], ["Sc", 0.1159, 0.3816, 0.7643], ["O", 0.0219, 0.5067, 0.6374], ["O", 0.5008, 0.5029, 0.6382], ["O", 0.4354, 0.4357, 0.7921], ["O", 0.8589, 0.7382, 0.8556], ["O", 0.1586, 0.3263, 0.9609], ["O", 0.9936, 0.9947, 0.6363], ["Ti", 0.1472, 0.6658, 0.6594], ["O", 0.8287, 0.6875, 0.6379], ["Sc", 0.5382, 0.854, 0.939], ["O", 0.8375, 0.1737, 0.6373], ["Sc", 0.9927, 0.3384, 0.6658], ["O", 0.3676, 0.3605, 0.9126], ["Sc", 0.1685, 0.1728, 0.6545], ["O", 0.3069, 0.1343, 0.7994], ["O", 0.4946, 0.9975, 0.6379], ["Sc", 0.9024, 0.1184, 0.8234], ["Ti", 0.0823, 0.8154, 0.7496], ["O", 0.1332, 0.9211, 0.8496], ["O", 0.9507, 0.5704, 0.9056], ["O", 0.315, 0.2868, 0.8528], ["O", 0.9925, 0.5604, 0.8517], ["Sc", 0.5201, 0.3665, 0.8762], ["Sc", 0.7976, 0.1285, 0.7231], ["O", 0.4917, 0.1808, 0.8539], ["Sc", 0.997, 0.8184, 0.8204], ["O", 0.6466, 0.2931, 0.8], ["Sc", 0.3575, 0.5287, 0.9334], ["O", 0.7186, 0.4185, 0.8586], ["O", 0.1763, 0.091, 0.8992], ["Ti", 0.9928, 0.6758, 0.9406], ["O", 0.3327, 0.6685, 0.6365], ["O", 0.8734, 0.2934, 0.9077], ["O", 0.7255, 0.001, 0.8018], ["O", 0.932, 0.0405, 0.7305], ["O", 0.5315, 0.0174, 0.9593], ["O", 0.9793, 0.8059, 0.9158], ["Sc", 0.3313, 0.5002, 0.6616], ["O", 0.324, 0.8189, 0.6811], ["Sc", 0.2449, 0.6974, 0.7798], ["Sc", 0.1678, 0.264, 0.8822], ["Ti", 0.4883, 0.3305, 0.9415], ["O", 0.0326, 0.686, 0.6814], ["O", 0.098, 0.7816, 0.7876], ["O", 0.0403, 0.5029, 0.7815]]}, "structure_after_r2scan": {"lattice_angstrom": [[9.567, 5.524, 0.0], [-9.567, 5.524, 0.0], [0.0, 0.0, 46.919]], "sites_fractional": [["Ga", 0.9994, 0.4998, 0.5982], ["Ga", 0.1657, 0.8327, 0.5971], ["Ga", 0.9964, 0.9967, 0.5968], ["Ga", 0.1645, 0.336, 0.5968], ["Ga", 0.3319, 0.6667, 0.5974], ["Ga", 0.3353, 0.1662, 0.5974], ["Ga", 0.4991, 0.4994, 0.5983], ["Ga", 0.6646, 0.8315, 0.598], ["Ga", 0.4988, 0.9999, 0.5984], ["Ga", 0.6645, 0.333, 0.5998], ["Ga", 0.8315, 0.6665, 0.5987], ["Ga", 0.8323, 0.1675, 0.5979], ["N", 0.1653, 0.6662, 0.584], ["N", 0.3327, 0.9989, 0.5842], ["N", 0.1658, 0.1667, 0.5848], ["N", 0.3337, 0.5005, 0.5842], ["N", 0.4996, 0.8339, 0.5844], ["N", 0.4998, 0.3342, 0.5845], ["N", 0.6649, 0.6656, 0.5845], ["N", 0.8307, 0.9994, 0.5844], ["N", 0.6652, 0.1669, 0.5848], ["N", 0.8319, 0.4996, 0.5855], ["N", 0.9987, 0.8316, 0.584], ["N", 0.9975, 0.3335, 0.5839], ["Ga", 0.1664, 0.6664, 0.5426], ["Ga", 0.3336, 0.9998, 0.5426], ["Ga", 0.1668, 0.1668, 0.5428], ["Ga", 0.334, 0.5003, 0.5426], ["Ga", 0.5002, 0.8338, 0.5429], ["Ga", 0.5005, 0.3339, 0.5429], ["Ga", 0.6665, 0.6665, 0.5429], ["Ga", 0.8326, 1.0, 0.5427], ["Ga", 0.6663, 0.1669, 0.5432], ["Ga", 0.8329, 0.4998, 0.5434], ["Ga", 0.9996, 0.8327, 0.5426], ["Ga", 0.9994, 0.3334, 0.5425], ["N", 0.0, 0.5, 0.529], ["N", 0.1667, 0.8333, 0.529], ["N", 0.0, 0.0, 0.529], ["N", 0.1667, 0.3333, 0.529], ["N", 0.3333, 0.6667, 0.529], ["N", 0.3333, 0.1667, 0.529], ["N", 0.5, 0.5, 0.529], ["N", 0.6667, 0.8333, 0.529], ["N", 0.5, 0.0, 0.529], ["N", 0.6667, 0.3333, 0.529], ["N", 0.8333, 0.6667, 0.529], ["N", 0.8333, 0.1667, 0.529], ["Ga", 0.0, 0.5, 0.4873], ["Ga", 0.1667, 0.8333, 0.4873], ["Ga", 0.0, 0.0, 0.4873], ["Ga", 0.1667, 0.3333, 0.4873], ["Ga", 0.3333, 0.6667, 0.4873], ["Ga", 0.3333, 0.1667, 0.4873], ["Ga", 0.5, 0.5, 0.4873], ["Ga", 0.6667, 0.8333, 0.4873], ["Ga", 0.5, 0.0, 0.4873], ["Ga", 0.6667, 0.3333, 0.4873], ["Ga", 0.8333, 0.6667, 0.4873], ["Ga", 0.8333, 0.1667, 0.4873], ["N", 0.1667, 0.6667, 0.4736], ["N", 0.3333, 1.0, 0.4736], ["N", 0.1667, 0.1667, 0.4736], ["N", 0.3333, 0.5, 0.4736], ["N", 0.5, 0.8333, 0.4736], ["N", 0.5, 0.3333, 0.4736], ["N", 0.6667, 0.6667, 0.4736], ["N", 0.8333, 1.0, 0.4736], ["N", 0.6667, 0.1667, 0.4736], ["N", 0.8333, 0.5, 0.4736], ["N", 0.0, 0.8333, 0.4736], ["N", 1.0, 0.3333, 0.4736], ["Ga", 0.1667, 0.6667, 0.4319], ["Ga", 0.3333, 1.0, 0.4319], ["Ga", 0.1667, 0.1667, 0.4319], ["Ga", 0.3333, 0.5, 0.4319], ["Ga", 0.5, 0.8333, 0.4319], ["Ga", 0.5, 0.3333, 0.4319], ["Ga", 0.6667, 0.6667, 0.4319], ["Ga", 0.8333, 1.0, 0.4319], ["Ga", 0.6667, 0.1667, 0.4319], ["Ga", 0.8333, 0.5, 0.4319], ["Ga", 0.0, 0.8333, 0.4319], ["Ga", 1.0, 0.3333, 0.4319], ["N", 0.0, 0.5, 0.4183], ["N", 0.1667, 0.8333, 0.4183], ["N", 0.0, 0.0, 0.4183], ["N", 0.1667, 0.3333, 0.4183], ["N", 0.3333, 0.6667, 0.4183], ["N", 0.3333, 0.1667, 0.4183], ["N", 0.5, 0.5, 0.4183], ["N", 0.6667, 0.8333, 0.4183], ["N", 0.5, 0.0, 0.4183], ["N", 0.6667, 0.3333, 0.4183], ["N", 0.8333, 0.6667, 0.4183], ["N", 0.8333, 0.1667, 0.4183], ["Ga", 0.0, 0.5, 0.3766], ["Ga", 0.1667, 0.8333, 0.3766], ["Ga", 0.0, 0.0, 0.3766], ["Ga", 0.1667, 0.3333, 0.3766], ["Ga", 0.3333, 0.6667, 0.3766], ["Ga", 0.3333, 0.1667, 0.3766], ["Ga", 0.5, 0.5, 0.3766], ["Ga", 0.6667, 0.8333, 0.3766], ["Ga", 0.5, 0.0, 0.3766], ["Ga", 0.6667, 0.3333, 0.3766], ["Ga", 0.8333, 0.6667, 0.3766], ["Ga", 0.8333, 0.1667, 0.3766], ["N", 0.1667, 0.6667, 0.3629], ["N", 0.3333, 1.0, 0.3629], ["N", 0.1667, 0.1667, 0.3629], ["N", 0.3333, 0.5, 0.3629], ["N", 0.5, 0.8333, 0.3629], ["N", 0.5, 0.3333, 0.3629], ["N", 0.6667, 0.6667, 0.3629], ["N", 0.8333, 1.0, 0.3629], ["N", 0.6667, 0.1667, 0.3629], ["N", 0.8333, 0.5, 0.3629], ["N", 0.0, 0.8333, 0.3629], ["N", 1.0, 0.3333, 0.3629], ["H", 0.3333, 1.0, 0.3412], ["H", 0.1667, 0.1667, 0.3412], ["H", 0.3333, 0.5, 0.3412], ["H", 0.5, 0.8333, 0.3412], ["H", 0.6667, 0.6667, 0.3412], ["H", 0.6667, 0.1667, 0.3412], ["H", 0.8333, 0.5, 0.3412], ["H", 0.0, 0.8333, 0.3412], ["H", 1.0, 0.3333, 0.3412], ["Ga", 0.0016, 0.4997, 0.9988], ["Ga", 0.166, 0.8295, 0.9988], ["Ga", 0.0006, 0.9994, 0.0007], ["Ga", 0.1678, 0.3337, 0.001], ["Ga", 0.3378, 0.6692, 0.9986], ["Ga", 0.3354, 0.1673, 0.0009], ["Ga", 0.5008, 0.5004, 0.9996], ["Ga", 0.669, 0.8349, 0.0005], ["Ga", 0.5042, 0.0028, 0.9983], ["Ga", 0.6658, 0.3335, 0.0011], ["Ga", 0.8345, 0.6656, 0.0011], ["Ga", 0.8338, 0.1699, 0.0003], ["N", 0.1693, 0.6651, 0.013], ["N", 0.3338, 0.9981, 0.0121], ["N", 0.1678, 0.1663, 0.0137], ["N", 0.335, 0.5011, 0.0133], ["N", 0.5027, 0.8361, 0.0134], ["N", 0.4995, 0.3344, 0.0145], ["N", 0.6676, 0.6664, 0.0135], ["N", 0.8354, 0.0033, 0.0136], ["N", 0.6672, 0.1678, 0.0141], ["N", 0.8351, 0.4994, 0.0135], ["N", 0.0019, 0.8332, 0.0139], ["N", 0.002, 0.3351, 0.014], ["Ga", 0.1672, 0.6662, 0.0547], ["Ga", 0.3336, 0.9992, 0.0546], ["Ga", 0.1668, 0.1667, 0.0554], ["Ga", 0.3338, 0.5007, 0.0549], ["Ga", 0.5001, 0.8339, 0.0549], ["Ga", 0.5, 0.3338, 0.0556], ["Ga", 0.6665, 0.6664, 0.0552], ["Ga", 0.8335, 0.0007, 0.0552], ["Ga", 0.6664, 0.1663, 0.0553], ["Ga", 0.8339, 0.4997, 0.0552], ["Ga", 0.0007, 0.8334, 0.0553], ["Ga", 0.0002, 0.334, 0.0553], ["N", 0.0, 0.5, 0.069], ["N", 0.1667, 0.8333, 0.069], ["N", 0.0, 0.0, 0.069], ["N", 0.1667, 0.3333, 0.069], ["N", 0.3333, 0.6667, 0.069], ["N", 0.3333, 0.1667, 0.069], ["N", 0.5, 0.5, 0.069], ["N", 0.6667, 0.8333, 0.069], ["N", 0.5, 0.0, 0.069], ["N", 0.6667, 0.3333, 0.069], ["N", 0.8333, 0.6667, 0.069], ["N", 0.8333, 0.1667, 0.069], ["Ga", 0.0, 0.5, 0.1107], ["Ga", 0.1667, 0.8333, 0.1107], ["Ga", 0.0, 0.0, 0.1107], ["Ga", 0.1667, 0.3333, 0.1107], ["Ga", 0.3333, 0.6667, 0.1107], ["Ga", 0.3333, 0.1667, 0.1107], ["Ga", 0.5, 0.5, 0.1107], ["Ga", 0.6667, 0.8333, 0.1107], ["Ga", 0.5, 0.0, 0.1107], ["Ga", 0.6667, 0.3333, 0.1107], ["Ga", 0.8333, 0.6667, 0.1107], ["Ga", 0.8333, 0.1667, 0.1107], ["N", 0.1667, 0.6667, 0.1244], ["N", 0.3333, 1.0, 0.1244], ["N", 0.1667, 0.1667, 0.1244], ["N", 0.3333, 0.5, 0.1244], ["N", 0.5, 0.8333, 0.1244], ["N", 0.5, 0.3333, 0.1244], ["N", 0.6667, 0.6667, 0.1244], ["N", 0.8333, 1.0, 0.1244], ["N", 0.6667, 0.1667, 0.1244], ["N", 0.8333, 0.5, 0.1244], ["N", 0.0, 0.8333, 0.1244], ["N", 1.0, 0.3333, 0.1244], ["Ga", 0.1667, 0.6667, 0.1661], ["Ga", 0.3333, 1.0, 0.1661], ["Ga", 0.1667, 0.1667, 0.1661], ["Ga", 0.3333, 0.5, 0.1661], ["Ga", 0.5, 0.8333, 0.1661], ["Ga", 0.5, 0.3333, 0.1661], ["Ga", 0.6667, 0.6667, 0.1661], ["Ga", 0.8333, 1.0, 0.1661], ["Ga", 0.6667, 0.1667, 0.1661], ["Ga", 0.8333, 0.5, 0.1661], ["Ga", 0.0, 0.8333, 0.1661], ["Ga", 1.0, 0.3333, 0.1661], ["N", 0.0, 0.5, 0.1797], ["N", 0.1667, 0.8333, 0.1797], ["N", 0.0, 0.0, 0.1797], ["N", 0.1667, 0.3333, 0.1797], ["N", 0.3333, 0.6667, 0.1797], ["N", 0.3333, 0.1667, 0.1797], ["N", 0.5, 0.5, 0.1797], ["N", 0.6667, 0.8333, 0.1797], ["N", 0.5, 0.0, 0.1797], ["N", 0.6667, 0.3333, 0.1797], ["N", 0.8333, 0.6667, 0.1797], ["N", 0.8333, 0.1667, 0.1797], ["Ga", 0.0, 0.5, 0.2214], ["Ga", 0.1667, 0.8333, 0.2214], ["Ga", 0.0, 0.0, 0.2214], ["Ga", 0.1667, 0.3333, 0.2214], ["Ga", 0.3333, 0.6667, 0.2214], ["Ga", 0.3333, 0.1667, 0.2214], ["Ga", 0.5, 0.5, 0.2214], ["Ga", 0.6667, 0.8333, 0.2214], ["Ga", 0.5, 0.0, 0.2214], ["Ga", 0.6667, 0.3333, 0.2214], ["Ga", 0.8333, 0.6667, 0.2214], ["Ga", 0.8333, 0.1667, 0.2214], ["N", 0.1667, 0.6667, 0.2351], ["N", 0.3333, 1.0, 0.2351], ["N", 0.1667, 0.1667, 0.2351], ["N", 0.3333, 0.5, 0.2351], ["N", 0.5, 0.8333, 0.2351], ["N", 0.5, 0.3333, 0.2351], ["N", 0.6667, 0.6667, 0.2351], ["N", 0.8333, 1.0, 0.2351], ["N", 0.6667, 0.1667, 0.2351], ["N", 0.8333, 0.5, 0.2351], ["N", 0.0, 0.8333, 0.2351], ["N", 1.0, 0.3333, 0.2351], ["H", 0.3333, 1.0, 0.2568], ["H", 0.1667, 0.1667, 0.2568], ["H", 0.3333, 0.5, 0.2568], ["H", 0.5, 0.8333, 0.2568], ["H", 0.6667, 0.6667, 0.2568], ["H", 0.6667, 0.1667, 0.2568], ["H", 0.8333, 0.5, 0.2568], ["H", 0.0, 0.8333, 0.2568], ["H", 1.0, 0.3333, 0.2568], ["O", 0.1629, 0.3408, 0.6362], ["O", 0.1552, 0.0096, 0.6819], ["O", 0.2014, 0.2655, 0.7462], ["O", 0.6529, 0.1321, 0.7543], ["O", 0.019, 0.1879, 0.9158], ["Sc", 0.6629, 0.1709, 0.6628], ["O", 0.3168, 0.3242, 0.6801], ["O", 0.1691, 0.5235, 0.6837], ["O", 0.1413, 0.7899, 0.9603], ["O", 0.5533, 0.2658, 0.9122], ["O", 0.8798, 0.7126, 0.7364], ["Sc", 0.8085, 0.3192, 0.7766], ["O", 0.1602, 0.8264, 0.6371], ["O", 0.6472, 0.8975, 0.7413], ["Sc", 0.2947, 0.6711, 0.7131], ["O", 0.6678, 0.9954, 0.6825], ["Sc", 0.775, 0.8247, 0.7287], ["Sc", 0.6817, 0.2221, 0.8408], ["Sc", 0.6721, 0.1878, 0.9349], ["O", 0.0023, 0.9945, 0.9612], ["Sc", 0.3281, 0.9989, 0.665], ["O", 0.6521, 0.5019, 0.689], ["O", 0.669, 0.0225, 0.9133], ["O", 0.3748, 0.6793, 0.9602], ["O", 0.1259, 0.9818, 0.7455], ["O", 0.9882, 0.0868, 0.8623], ["O", 0.4148, 0.8539, 0.781], ["O", 0.9789, 0.9693, 0.8042], ["Sc", 0.1403, 0.1136, 0.7807], ["Ti", 0.6765, 0.5054, 0.73], ["O", 0.6089, 0.6208, 0.74], ["O", 0.0902, 0.2544, 0.7997], ["Ti", 0.8332, 0.0862, 0.8928], ["Sc", 0.5008, 0.3298, 0.6665], ["O", 0.8097, 0.8939, 0.8988], ["O", 0.8463, 0.67, 0.9613], ["Sc", 0.0098, 0.9235, 0.8805], ["O", 0.1334, 0.392, 0.8582], ["O", 0.4657, 0.6639, 0.6859], ["Sc", 0.3499, 0.453, 0.8265], ["O", 0.2639, 0.5634, 0.8098], ["O", 0.6456, 0.3175, 0.6385], ["O", 0.869, 0.28, 0.8175], ["Sc", 0.0572, 0.4531, 0.8237], ["Ti", 0.5978, 0.9627, 0.7727], ["O", 0.4921, 0.4841, 0.9601], ["O", 0.5072, 0.5441, 0.8537], ["O", 0.0127, 0.168, 0.6804], ["O", 0.3327, 0.1587, 0.6369], ["Ti", 0.0064, 0.3334, 0.9409], ["Sc", 0.6351, 0.6895, 0.8805], ["Sc", 0.667, 0.657, 0.6626], ["Sc", 0.1593, 0.1468, 0.9381], ["Sc", 0.9902, 0.8256, 0.6631], ["O", 0.8196, 0.8279, 0.6844], ["Sc", 0.1078, 0.1138, 0.7159], ["O", 0.3362, 0.1817, 0.9609], ["O", 0.5022, 0.6881, 0.9101], ["O", 0.6868, 0.8389, 0.9613], ["Sc", 0.5066, 0.2868, 0.7781], ["O", 0.6841, 0.5552, 0.8959], ["O", 0.1832, 0.7335, 0.7372], ["Sc", 0.8312, 0.0014, 0.6615], ["O", 0.6342, 0.3194, 0.9624], ["O", 0.6614, 0.8295, 0.6379], ["O", 0.8428, 0.2068, 0.9615], ["Sc", 0.4979, 0.8322, 0.6613], ["O", 0.8235, 0.2717, 0.6899], ["O", 0.4916, 0.1576, 0.6829], ["O", 0.7318, 0.4352, 0.7591], ["Sc", 0.8455, 0.8371, 0.9395], ["Sc", 0.0332, 0.4601, 0.886], ["Sc", 0.4087, 0.4669, 0.7501], ["O", 0.7648, 0.1034, 0.8593], ["O", 0.1597, 0.4743, 0.9171], ["Sc", 0.3128, 0.0978, 0.8378], ["O", 0.9199, 0.2727, 0.7471], ["Ti", 0.8417, 0.5713, 0.8742], ["O", 0.9953, 0.4937, 0.9589], ["O", 0.4949, 0.3541, 0.7367], ["O", 0.2809, 0.5562, 0.7479], ["Sc", 0.1017, 0.3672, 0.7639], ["O", 0.0188, 0.5044, 0.6375], ["O", 0.499, 0.5012, 0.6386], ["O", 0.4361, 0.4248, 0.7897], ["O", 0.8594, 0.7305, 0.8552], ["O", 0.1565, 0.3252, 0.9611], ["O", 0.9914, 0.9931, 0.6364], ["Ti", 0.1436, 0.6632, 0.6596], ["O", 0.8275, 0.6851, 0.6376], ["Sc", 0.5392, 0.8486, 0.9387], ["O", 0.8343, 0.1707, 0.6376], ["Sc", 0.9889, 0.3352, 0.6658], ["O", 0.3565, 0.3486, 0.9134], ["Sc", 0.1679, 0.1718, 0.6545], ["O", 0.3181, 0.1345, 0.7957], ["O", 0.4921, 0.9944, 0.6381], ["Sc", 0.9005, 0.1063, 0.8228], ["Ti", 0.0626, 0.7942, 0.7487], ["O", 0.1368, 0.9207, 0.8475], ["O", 0.9444, 0.5614, 0.9054], ["O", 0.3174, 0.274, 0.8509], ["O", 0.9915, 0.5513, 0.8517], ["Sc", 0.5194, 0.3546, 0.8757], ["Sc", 0.779, 0.117, 0.7234], ["O", 0.4891, 0.1645, 0.8567], ["Sc", 0.9925, 0.8122, 0.8198], ["O", 0.6275, 0.2515, 0.8025], ["Sc", 0.3552, 0.5241, 0.9331], ["O", 0.7148, 0.4054, 0.8583], ["O", 0.1714, 0.0801, 0.8998], ["Ti", 0.9912, 0.6704, 0.9405], ["O", 0.3307, 0.6663, 0.6366], ["O", 0.8717, 0.289, 0.9079], ["O", 0.7191, 0.9972, 0.8012], ["O", 0.912, 0.0283, 0.7286], ["O", 0.5327, 0.0121, 0.9595], ["O", 0.9791, 0.7991, 0.9158], ["Sc", 0.3284, 0.4979, 0.6614], ["O", 0.3196, 0.8158, 0.6813], ["Sc", 0.2329, 0.6815, 0.7792], ["Sc", 0.1681, 0.2491, 0.8799], ["Ti", 0.4867, 0.3263, 0.9417], ["O", 0.0289, 0.6843, 0.6816], ["O", 0.0827, 0.7666, 0.7865], ["O", 0.0292, 0.4897, 0.782]]}, "definitions": "The barrier for holes is the channel's valence edge less the insulator's, and that for electrons is the insulator's conduction edge less the channel's. By our own rule, the glass's valence edge passes over one filled level for every 20 anions, which in oxides usually puts it 0.2 to 0.7 eV under the highest, and with nitrogen can put it further. Its conduction edge passes over up to as many empty levels that are spread over fewer than ten atoms.", "run_times": ["r²SCAN and HSE06 on the channel's crystal (4 atoms): 11 s on 16 vCPUs (Intel Xeon).", "melt, quench and vibrations of the glass with PET-MAD, 6 runs (104 atoms): 1,713 to 5,032 s each on 4 vCPUs (AMD EPYC).", "r²SCAN relaxation of the glass in the DFT code, 6 runs (104 atoms): 136 to 363 s each on 16 vCPUs (AMD EPYC).", "levels of the glass in the DFT code, once with HSE06 and twice with dielectric-dependent PBE0, 6 runs (104 atoms): 237 to 515 s each on 16 vCPUs (AMD EPYC, Intel Xeon).", "melt and quench of the insulator on the channel with PET-MAD, 10 runs (294 atoms): 732 to 5,197 s each on 16 vCPUs (AMD EPYC, Intel Xeon).", "r²SCAN relaxation of the stack in the DFT code, 10 runs (384 atoms): 395 to 773 s each on 16 vCPUs (AMD EPYC, Intel Xeon)."]}